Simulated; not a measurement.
{"material": "amorphous SiO₂/largely crystalline HfO₂ with an oxide layer of 75% Pr and 25% Zr", "family": "dipole layers between amorphous silica and largely crystalline hafnia", "design": {"dopant": "Zr", "codopant": "Pr", "share": 75}, "added_cations_1e14_per_cm2": {"Pr": 5.44, "Zr": 1.81}, "method": "Learned potentials made this structure. NEP89 quenched the two films, and PET-MAD relaxed them, and then, with every mass set to 25 u, melted the middle of the stack at 5000 K, held it at 3200 K for 4.5 ps, cooled it to 1400 K in 9 ps and then to 100 K, and relaxed it. r²SCAN in our DFT code at 500 eV (PAW, Γ point, dipole correction) then relaxed it for up to 12 steps, towards 0.12 eV/Å. Atoms tagged 0 stayed where the potentials put them, and those tagged 2 moved as one body. The undoped stacks' and crystalline oxides' values were calculated beforehand in our DFT code, with the same PAW files. A threshold shift is the vacuum step of a blank, which is the same stack with a layer of HfO₂, less this stack's. The learned potential is poor for open 4f shells, so it melted La in place of Pr, and only the DFT relaxation tells the two apart. There Pr is trivalent, with its 4f electrons held in the core, so their levels are left out of the gap.", "check_against_measurements": "This method missed its check: for six elements, differences between mean shifts were 0.32 V off, where 0.25 was allowed and predicting no change gives 0.44. That supports a large change's direction, and not its size. The other quantities are unchecked. No measured shift was compared for Pr. No measured shift was compared for Zr.", "limits": "There is no silicon channel, gate metal or fixed charge, and the layer was put at the interface by hand. The potentials have no explicit long-range electrostatics. PET-MAD's energies favour large dipoles more than r²SCAN's do, so it probably exaggerates differences between layers. The slab's free faces can set its gap. The melt's height is fixed by an assumed volume for each oxide, which the added thickness mostly repeats.", "note": "This is one small glass. Its step scatters from glass to glass by 0.6 to 1.2 V, depending on the layer, so only the mean of many is a prediction. A state's shares are as our DFT code divides it among the atoms, and another division would give other shares.", "caution": "Some of these results are doubtful; see the notes after them.", "zero_of_the_shifts": "The blank only adds HfO₂ to HfO₂, which should shift nothing, yet its vacuum step lies 0.26 ± 0.05 V from that of the stack with no layer, for an unknown cause. So the zero of these shifts is unsure by about that much, and those from the blank were mostly more negative than the measured ones.", "threshold_shift_of_all_cells_V": {"mean": -0.411, "standard_error": 0.062, "cells": 128, "mean_from_the_stack_with_no_layer": -0.146}, "r2SCAN": {"vacuum_step_hafnia_less_silica_eV": -1.026, "slab_gap_eV": 4.065, "highest_filled_state_shares": {"Si": 0.0, "O": 0.95, "Hf": 0.04, "Pr": 0.0, "Zr": 0.01}, "lowest_empty_state_shares": {"Si": 0.0, "O": 0.39, "Hf": 0.54, "Pr": 0.01, "Zr": 0.06}, "threshold_shift_V": -0.907, "largest_force_left_eV_per_angstrom": 0.091, "dopants": {"Pr": {"effective_coordination_number": 5.68, "oxygen_bond_angstrom": 2.427, "share_of_its_oxygens_on_Si": 0.24, "share_of_its_oxygens_on_Hf": 0.72}, "Zr": {"effective_coordination_number": 4.56, "oxygen_bond_angstrom": 2.046, "share_of_its_oxygens_on_Si": 0.36, "share_of_its_oxygens_on_Hf": 0.45}}, "Si_O_Si_bridges": 44, "oxygens_on_one_Si": 8, "O_O_bonds": 0}, "structure_from_the_learned_potentials": {"cell_angstrom": [10.5, 10.5, 30.0], "elements": "Si O O O O Si Si O O O Si O Si O O Si Si O Si Si O O O O O O O Si O O Si O O O O O O O Si O Si Si O O Si O Si O O O O Si O O O O Si O O O Si O O Si O O Si O O Si Si Si O Hf Hf O O O O O O O O Hf O Hf O O O O O Hf O Hf O Hf O O O O O Hf Hf O O Hf Hf O O O O O Hf Hf O O O O Hf Hf O O O O Hf Hf O O O O Hf Hf O O Hf Hf O Hf Hf O O O Hf O O O O Pr O O O O Pr O O O Pr O O O Zr Pr Pr Zr Pr", "tags": "000001011011011100101010101100101100001101100101011011011110000110100100221222121111112221212121122121112212111222111122122112111222222112212211111111111111111111111", "positions_angstrom": [[2.89, 8.423, 6.07], [7.888, 6.806, 6.418], [8.286, 2.009, 7.397], [9.665, 8.575, 5.922], [4.387, 8.602, 5.495], [8.722, 1.323, 12.918], [6.776, 9.222, 8.952], [4.243, 3.648, 9.929], [8.748, 2.628, 13.845], [8.072, 8.752, 8.088], [10.284, 8.51, 11.398], [10.187, 7.393, 10.221], [1.938, 3.24, 7.137], [5.245, 10.108, 11.838], [6.51, 7.736, 12.589], [9.357, 5.984, 10.125], [1.843, 8.073, 8.611], [3.144, 2.26, 6.658], [5.475, 8.533, 11.636], [1.388, 6.0, 6.612], [6.073, 1.969, 10.824], [4.971, 0.527, 5.905], [0.673, 5.436, 13.244], [1.742, 9.541, 5.713], [10.383, 4.893, 10.742], [8.966, 5.626, 8.607], [8.076, 6.15, 11.122], [7.948, 6.964, 12.55], [0.643, 9.047, 8.07], [0.4, 2.81, 6.833], [9.266, 0.585, 10.053], [2.182, 4.626, 6.374], [9.108, 8.18, 12.468], [9.72, 0.152, 13.553], [7.006, 9.18, 5.66], [5.868, 2.868, 6.349], [1.496, 6.551, 8.143], [10.315, 5.756, 6.314], [2.494, 7.731, 11.474], [6.077, 8.36, 10.117], [8.16, 8.385, 6.494], [5.828, 1.081, 12.164], [7.205, 0.76, 12.939], [10.125, 0.452, 6.442], [8.85, 5.644, 6.983], [2.801, 1.611, 10.738], [0.329, 9.528, 6.532], [2.308, 8.474, 10.07], [4.987, 1.571, 8.409], [9.11, 1.592, 11.338], [4.002, 7.916, 11.969], [9.874, 1.693, 7.414], [10.191, 9.91, 10.675], [4.776, 1.867, 13.107], [2.157, 7.042, 5.635], [1.057, 9.383, 15.272], [0.564, 0.236, 14.504], [2.017, 3.726, 11.495], [7.736, 10.492, 9.678], [5.635, 9.435, 7.825], [4.702, 1.822, 6.816], [6.578, 3.609, 8.711], [3.113, 8.473, 7.687], [1.138, 5.104, 11.754], [2.242, 6.17, 11.255], [1.97, 3.516, 8.722], [2.722, 3.072, 10.091], [10.328, 1.296, 8.899], [8.047, 4.34, 6.519], [5.49, 2.691, 9.507], [7.188, 3.207, 7.241], [5.518, 9.542, 6.212], [3.454, 2.061, 22.678], [10.453, 0.59, 24.071], [5.307, 10.369, 17.303], [6.949, 2.06, 22.682], [5.198, 4.548, 24.447], [5.204, 6.989, 24.498], [0.569, 9.659, 18.045], [5.205, 9.797, 24.444], [7.18, 6.836, 19.326], [6.94, 3.563, 18.689], [8.637, 10.155, 19.194], [2.334, 9.002, 17.0], [4.7, 4.328, 16.195], [3.367, 4.232, 20.148], [10.45, 4.588, 22.49], [10.448, 7.312, 22.685], [10.459, 9.839, 22.486], [5.979, 0.353, 19.37], [1.706, 9.794, 24.441], [6.694, 4.915, 20.261], [3.451, 4.589, 22.492], [3.39, 7.354, 20.385], [10.451, 2.063, 22.684], [10.347, 5.988, 20.693], [1.733, 8.581, 20.855], [3.452, 7.309, 22.688], [8.699, 4.548, 24.446], [10.375, 7.184, 19.059], [6.956, 7.308, 22.679], [0.962, 5.667, 17.767], [10.477, 9.34, 20.019], [0.176, 4.486, 19.358], [1.706, 1.736, 24.494], [3.454, 0.59, 24.069], [7.589, 1.672, 19.138], [8.698, 6.992, 24.505], [3.369, 0.106, 17.968], [1.779, 0.575, 13.517], [4.775, 5.854, 19.936], [3.458, 9.834, 22.487], [6.952, 5.842, 24.074], [8.7, 3.178, 22.973], [0.09, 1.184, 15.757], [2.017, 5.897, 20.667], [7.505, 0.996, 17.155], [1.778, 7.072, 16.464], [6.95, 0.592, 24.073], [8.701, 8.428, 22.97], [5.128, 8.474, 20.813], [1.699, 4.544, 24.446], [8.706, 9.801, 24.438], [8.809, 8.372, 20.894], [9.422, 0.104, 17.168], [1.701, 8.425, 22.97], [2.89, 5.047, 18.244], [8.653, 2.47, 20.765], [2.142, 3.128, 14.318], [5.199, 1.741, 24.5], [5.201, 3.18, 22.972], [5.204, 8.426, 22.971], [1.695, 6.987, 24.5], [6.952, 9.838, 22.489], [10.447, 5.84, 24.076], [6.954, 8.855, 19.914], [3.14, 7.929, 18.563], [1.702, 3.178, 22.97], [3.449, 5.84, 24.077], [6.54, 8.732, 17.902], [8.7, 1.741, 24.5], [6.953, 4.586, 22.491], [0.002, 2.522, 20.028], [5.094, 1.584, 16.313], [5.217, 3.49, 20.879], [1.174, 8.305, 12.305], [9.589, 1.907, 18.35], [6.593, 3.323, 16.122], [6.826, 5.976, 16.638], [0.849, 0.679, 20.199], [8.57, 5.283, 20.772], [8.367, 6.207, 13.878], [3.041, 2.83, 16.754], [9.696, 6.004, 16.582], [8.896, 8.76, 16.408], [1.818, 3.058, 20.921], [10.309, 7.407, 14.754], [3.494, 2.577, 19.02], [0.971, 3.97, 16.77], [4.248, 8.9, 16.275], [8.123, 7.112, 17.463], [10.447, 3.811, 14.816], [4.611, 6.457, 17.161], [2.815, 2.065, 12.813], [3.264, 0.723, 20.273]]}, "structure_after_r2SCAN": {"cell_angstrom": [10.5, 10.5, 30.0], "elements": "Si O O O O Si Si O O O Si O Si O O Si Si O Si Si O O O O O O O Si O O Si O O O O O O O Si O Si Si O O Si O Si O O O O Si O O O O Si O O O Si O O Si O O Si O O Si Si Si O Hf Hf O O O O O O O O Hf O Hf O O O O O Hf O Hf O Hf O O O O O Hf Hf O O Hf Hf O O O O O Hf Hf O O O O Hf Hf O O O O Hf Hf O O O O Hf Hf O O Hf Hf O Hf Hf O O O Hf O O O O Pr O O O O Pr O O O Pr O O O Zr Pr Pr Zr Pr", "tags": "000001011011011100101010101100101100001101100101011011011110000110100100221222121111112221212121122121112212111222111122122112111222222112212211111111111111111111111", "positions_angstrom": [[2.89, 8.423, 6.07], [7.888, 6.806, 6.418], [8.286, 2.009, 7.397], [9.665, 8.575, 5.922], [4.387, 8.602, 5.495], [8.671, 1.258, 12.903], [6.776, 9.222, 8.952], [4.263, 3.648, 9.933], [8.574, 2.5, 13.927], [8.072, 8.752, 8.088], [10.268, 8.49, 11.371], [10.182, 7.38, 10.192], [1.938, 3.24, 7.137], [5.167, 10.07, 11.76], [6.488, 7.733, 12.575], [9.347, 5.974, 10.12], [1.843, 8.073, 8.611], [3.144, 2.26, 6.658], [5.448, 8.493, 11.604], [1.388, 6.0, 6.612], [6.099, 1.933, 10.794], [4.971, 0.527, 5.905], [0.682, 5.277, 13.207], [1.742, 9.541, 5.713], [10.368, 4.863, 10.708], [8.966, 5.626, 8.607], [8.051, 6.153, 11.081], [7.923, 6.953, 12.519], [0.643, 9.047, 8.07], [0.4, 2.81, 6.833], [9.268, 0.585, 10.059], [2.182, 4.626, 6.374], [9.089, 8.161, 12.427], [9.729, 0.108, 13.438], [7.006, 9.18, 5.66], [5.868, 2.868, 6.349], [1.496, 6.551, 8.143], [10.315, 5.756, 6.314], [2.48, 7.664, 11.454], [6.08, 8.332, 10.096], [8.16, 8.385, 6.494], [5.822, 1.008, 12.103], [7.194, 0.606, 12.847], [10.125, 0.452, 6.442], [8.85, 5.644, 6.983], [2.852, 1.551, 10.596], [0.329, 9.528, 6.532], [2.308, 8.446, 10.072], [4.987, 1.571, 8.409], [9.096, 1.605, 11.34], [3.99, 7.844, 11.945], [9.874, 1.693, 7.414], [10.2, 9.905, 10.669], [4.798, 1.815, 13.051], [2.157, 7.042, 5.635], [1.069, 9.246, 15.078], [0.625, 0.11, 14.316], [2.008, 3.638, 11.433], [7.738, 10.483, 9.682], [5.635, 9.435, 7.825], [4.702, 1.822, 6.816], [6.578, 3.609, 8.711], [3.113, 8.473, 7.687], [1.14, 5.011, 11.707], [2.227, 6.103, 11.22], [1.97, 3.516, 8.722], [2.751, 3.042, 10.046], [10.328, 1.296, 8.899], [8.047, 4.34, 6.519], [5.5, 2.682, 9.506], [7.188, 3.207, 7.241], [5.518, 9.542, 6.212], [3.531, 1.759, 22.338], [10.53, 0.289, 23.731], [5.412, 10.102, 17.003], [7.026, 1.759, 22.342], [5.276, 4.246, 24.108], [5.281, 6.688, 24.159], [0.684, 9.386, 17.8], [5.282, 9.496, 24.104], [7.248, 6.56, 19.07], [7.047, 3.271, 18.376], [8.724, 9.869, 18.89], [2.445, 8.741, 16.715], [4.844, 4.222, 15.702], [3.473, 3.947, 19.791], [10.527, 4.287, 22.151], [10.525, 7.01, 22.346], [10.536, 9.538, 22.147], [6.076, 0.068, 19.059], [1.783, 9.493, 24.102], [6.781, 4.619, 19.946], [3.528, 4.288, 22.152], [3.489, 7.064, 20.044], [10.528, 1.762, 22.345], [10.393, 5.753, 20.369], [1.781, 8.252, 20.508], [3.529, 7.008, 22.348], [8.776, 4.246, 24.106], [10.325, 6.841, 18.654], [7.033, 7.006, 22.339], [1.134, 5.416, 17.516], [10.566, 9.132, 19.75], [0.258, 4.221, 19.075], [1.783, 1.435, 24.154], [3.531, 0.289, 23.729], [7.679, 1.389, 18.828], [8.775, 6.691, 24.166], [3.499, -0.245, 17.728], [1.819, 0.384, 13.285], [4.881, 5.577, 19.653], [3.535, 9.533, 22.147], [7.029, 5.54, 23.735], [8.777, 2.876, 22.633], [0.204, 1.068, 15.565], [2.088, 5.61, 20.244], [7.628, 0.703, 16.85], [1.825, 6.852, 16.15], [7.028, 0.291, 23.733], [8.778, 8.126, 22.63], [5.2, 8.204, 20.482], [1.776, 4.243, 24.107], [8.783, 9.499, 24.098], [8.916, 8.06, 20.568], [9.539, -0.179, 16.895], [1.778, 8.124, 22.63], [3.106, 4.811, 17.866], [8.733, 2.202, 20.452], [2.136, 2.952, 14.138], [5.276, 1.44, 24.161], [5.278, 2.878, 22.633], [5.282, 8.124, 22.632], [1.772, 6.685, 24.16], [7.029, 9.536, 22.15], [10.524, 5.539, 23.736], [7.032, 8.563, 19.596], [3.236, 7.598, 18.219], [1.779, 2.877, 22.631], [3.526, 5.538, 23.738], [6.612, 8.402, 17.587], [8.777, 1.439, 24.16], [7.03, 4.284, 22.151], [0.085, 2.285, 19.712], [5.21, 1.346, 16.086], [5.301, 3.179, 20.547], [1.148, 8.217, 12.278], [9.681, 1.609, 18.074], [6.77, 3.109, 15.844], [7.082, 5.556, 16.498], [0.946, 0.431, 19.916], [8.654, 4.989, 20.456], [8.349, 6.154, 13.805], [3.258, 2.756, 16.401], [9.88, 5.62, 16.253], [9.032, 8.432, 16.201], [1.935, 2.765, 20.584], [10.413, 7.212, 14.572], [3.586, 2.32, 18.664], [1.11, 3.66, 16.65], [4.342, 8.634, 15.938], [8.353, 6.774, 17.269], [10.479, 3.617, 14.77], [4.847, 6.269, 16.815], [2.844, 1.916, 12.67], [3.345, 0.483, 19.957]]}, "notes_on_the_results": {"known_limit": "Where our DFT code holds a lanthanide's 4f shell in the core, it uses pslibrary's PAW files with an added f projector. That projector was set by agreement with VASP, so a repeat in VASP isn't wholly independent. "}, "run_times": ["melt and quench of 2 cells with the learned potential PET-MAD, 64 runs (165 atoms): 2,134 to 5,197 s each on 4 vCPUs (AMD EPYC, Intel Xeon).", "r²SCAN relaxation in our DFT code, 128 runs (165 atoms): 143 to 984 s each on 16 vCPUs (AMD EPYC, Intel Xeon).", "HSE06 single point in our DFT code, 4 runs (165 atoms): 661 to 1,002 s each on 16 vCPUs (AMD EPYC, Intel Xeon)."]}